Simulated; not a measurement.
{"formula": "CaO2", "space_group": "I4/mmm", "property": "lattice thermal conductivity", "of": {"temperature_K": 300}, "method": {"name": "harmonic phonons by finite displacements in r²SCAN", "program": "Our DFT code for the forces and phonopy 4.13 for the interpolation, with our own scripts for the force constants and sums", "known_error": "In our tests of r²SCAN, 11 of 136 crystals with a measured structure had an imaginary mode, and in 7 crystals whose lowest mode was at 20i to 73i cm⁻¹, VASP's lay within 9 cm⁻¹ of it."}, "notes": ["Wavevectors q are in the reciprocal axes of the conventional cell.", "The remaining notes are on the crystal's structure and ground state.", "A real form can lie above another if it is made at high pressure or temperature. DFT can also misrank two forms, as r²SCAN puts rutile above anatase, and hcp Co above bcc.", "The gap in r²SCAN is typically 20 to 30% too narrow, by our tests."], "values": {"conductivity_W_per_m_K": null}, "structure": {"cell": {"a": 3.268, "c": 6.734}, "sites": [["Ca", "2a", 0, 0, 0], ["O", "4e", 0, 0, 0.389]], "relaxed_in": "r²SCAN", "starting_structure": "a calculated one from the Materials Project"}, "ground_state": {"method": "r²SCAN", "program": "our DFT code", "energy_above_hull_meV_per_atom": 80, "magnetic_order": "none"}, "notes_on_the_results": {"notes": ["No conductivity was calculated, since the Boltzmann equation needs every phonon to be real.", "There are imaginary modes at 13 of the 21 wavevectors that were calculated. The lowest calculated mode is 134i cm⁻¹ at q = (1/2, 0, 1/2). It has 99% of its kinetic energy on O, and moves the atoms mostly perpendicular to c. O moves furthest. So the crystal would distort at 0 K, unless zero-point motion prevents it. Heat can make such a structure stable, which harmonic phonons can't show.", "The remaining notes are on the crystal's structure and ground state.", "The crystal lies 80 meV per atom above another structure of this formula, one from OQMD in space group C2/c."]}, "run_times": {"this_property": ["Our DFT code, r²SCAN single point, 26 runs: from 2 s (3 atoms, 512 k-points) to 43 s (12 atoms, 128 k-points) on 4 vCPUs, summing to 9.9 min.", "Our DFT code, r²SCAN single point, 35 runs (24 atoms, 64 k-points): 11 to 19 s each on 16 vCPUs (AMD EPYC), summing to 8.7 min.", "Our DFT code, r²SCAN DFPT permittivity and Born charges with their ground state (3 atoms, 245 k-points): 9 s on 4 vCPUs (AMD EPYC).", "phonopy, phonon spectrum and thermal properties from given force constants (3 atoms): 3 s on 4 vCPUs (AMD EPYC).", "phonopy, phonon density of states from given force constants (3 atoms): 3 s on 4 vCPUs (AMD EPYC).", "Together these used 3.0 vCPU-hours."]}}